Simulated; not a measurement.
{"formula": "Ga4As3P", "space_group": "P-43m", "property": "point defect", "of": {"defect": "C on As's site"}, "method": {"name": "r²SCAN supercell at one k-point, searched from several starting structures in PBEsol, corrected for its size, and set against HSE06's band edges", "program": "VASP 6.6.1, with our DFT code for the band edges and the permittivity, and pydefect 0.10.1 for the correction", "known_error": "Twenty-four acceptors' levels were 0.26 eV from measured ones on average, and mostly too deep; formation energies were 0.5 eV off for Schottky and Frenkel pairs, nearly all in halides, and a like calculation of neutral oxygen vacancies was 0.8 eV off."}, "notes": ["Charges from +1 to −1 were calculated, in a supercell of 48 atoms whose images lie 9.7 Å apart. There, at one mean-value k-point, away from Γ, VASP relaxed eight defect structures with PBEsol, and then, with r²SCAN, the best at each charge that the defect held. A relaxation stops, often at its first step in the second functional, once it is predicted to gain under 4 meV more in the first or 8 meV in the second, and that gain is counted. One that runs out of steps may have up to 50 meV left. The size correction (after Kumagai and Oba) uses a static permittivity of 12.9.", "Only the nearest neighbours are listed, so longer bonds may be left out.", "The remaining notes are on the crystal's structure and ground state.", "The gap in r²SCAN is typically 20 to 30% too narrow, by our tests."], "caution": "Some of these results are doubtful; see the notes after them.", "structure": {"cell": {"a": 5.611}, "sites": [["Ga", "4e", 0.2457, 0.2457, 0.2457], ["As", "3c", 0, 0.5, 0.5], ["P", "1a", 0, 0, 0]], "relaxed_in": "r²SCAN", "starting_structure": "an ordered model of a disordered alloy, made by putting other elements into a structure from the Materials Project or the Crystallography Open Database and relaxing it with the learned potential PET-OMat"}, "values": {"host_band_gap_eV": 1.67, "stable_charges": [0, -1], "transition_levels": [{"charges": "0/-1", "above_valence_band_eV": 0.04, "below_conduction_band_eV": 1.63, "kind": "shallow acceptor"}], "formation_energy_with_fermi_level_at_valence_band_top_eV": {"0": 2.1, "-1": 2.14}, "formation_energy_with_fermi_level_in_mid_gap_eV": 1.3, "growth_for_these_energies": {"favours_the_defect": "most", "chemical_potentials_from_elements_at_0_K_eV": {"C": 0.0, "As": -0.91}, "in_equilibrium_with": ["the phases into which the crystal would decompose, in its place", "elemental C", "elemental Ga", "solid GaP from the Materials Project"]}}, "ground_state": {"method": "r²SCAN", "program": "our DFT code", "energy_above_hull_meV_per_atom": 5, "magnetic_order": "none"}, "notes_on_the_results": {"notes": ["Aligned by the mean electrostatic potential, HSE06's valence-band top lies 0.18 eV below r²SCAN's, and its conduction-band bottom 0.23 eV above r²SCAN's, whose gap is 1.26 eV with the supercell's settings. Unless it is said below, a deep level stays put while those edges move, so its depth changes by that edge's shift.", "The level (0/−1) is shallow: no deeper state of its hole was found by a search that began in PBEsol, and a hydrogen-like model with a calculated band mass of 0.45 free-electron masses binds it by roughly 0.037 eV.", "At a charge of −1, it has 4 Ga at 2.04 Å, where As had 4 Ga at 2.44 Å.", "These energies put the crystal 5 meV per atom above its competing phases of other formulas, which is within the functional's error, so it is taken as level with them, which narrows the chemical potentials' range or fixes them.", "With the Fermi level at the valence-band top, the formation energy is 3.86 eV at a charge of +1. By these runs that charge is never stable, and in a larger cell the defect may not keep it."]}, "run_times": {"this_property": ["Our DFT code, r²SCAN single point (8 atoms, 54 k-points): 6 s on 4 vCPUs (AMD EPYC).", "Our DFT code, HSE06 single point with band energies (8 atoms, 5×5×5 k-mesh, bands at 2 k-points): 35 s on 16 vCPUs (AMD EPYC).", "Our DFT code, r²SCAN single point with band energies (8 atoms, 5×5×5 k-mesh, bands at 4 k-points): 7 s on 4 vCPUs (AMD EPYC).", "Our DFT code, r²SCAN DFPT Γ-point phonons, permittivity and Born charges with their ground state (8 atoms, 128 k-points, 432-point k-mesh for the density and further k-points of its own for the field's response): 66 s on 16 vCPUs (AMD EPYC).", "pydefect, finite-size charge corrections, 7 runs: 2 to 3 s each on 4 vCPUs, summing to 15 s.", "Its runs, timed or not, include those on the perfect crystal, and any on an element, but not those behind its hull of competing phases."]}}